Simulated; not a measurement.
{"formula": "IrAl", "space_group": "Pm-3m", "property": "relaxed structure and ground state", "method": {"name": "r²SCAN0", "program": "dft", "in_general": "The crystal is relaxed with density functional theory in a plane-wave PAW code, using r²SCAN0, a hybrid of r²SCAN with a quarter of exact exchange, with spin. DFT starts from a learned potential's guess (PET-MAD or PET-OMat) where that lies near the starting structure, and from the starting structure too where the guess goes far. A few collinear magnetic orders are tried wherever a moment survives, and the relaxation keeps the starting symmetry unless such an order lowers it. All this is at 0 K, for perfectly ordered crystals, without zero-point energy, spin–orbit coupling, a Hubbard U or long-range dispersion forces. Here r²SCAN relaxes each crystal first and searches its magnetic orders. r²SCAN0 then relaxes it again on a coarser k-mesh, and its energy is corrected to the usual mesh by the change that r²SCAN shows between the two. In HSE06, where we tested it, that leaves an error of about 2 meV per atom in an insulator, and up to 20 in a metal. Where both functionals give a crystal no moments and a gap of over 0.15 eV, and r²SCAN shows that the coarser mesh displaces its structure, that is corrected in the same way."}, "notes": ["r²SCAN0 began from r²SCAN's result, and ran on a coarser k-mesh. Its energy is corrected to the usual mesh by the change that r²SCAN shows between the two, which in a metal leaves it uncertain by 5 to 20 meV per atom."], "structure": {"cell": {"a": 2.971}, "sites": [["Ir", "1a", 0, 0, 0], ["Al", "1b", 0.5, 0.5, 0.5]], "relaxed_in": "r²SCAN0", "starting_structure": "a calculated one from the Open Quantum Materials Database", "before_relaxation": {"space_group": "Pm-3m", "cell": {"a": 2.998}, "sites": [["Ir", "1a", 0, 0, 0], ["Al", "1b", 0.5, 0.5, 0.5]]}}, "values": {"volume_Å3_per_atom": 13.11, "density_g_per_cm3": 13.88, "formation_energy_eV_per_atom": -1.326, "band_gap_eV": 0.0, "magnetic_order": "none"}, "notes_on_the_results": {"notes": ["Relaxed IrAl: space group Pm-3m, 2 atoms in the primitive cell, 13.11 Å³ per atom, 13.88 g/cm³", "Neighbours: Ir has 8 Al at 2.57 Å and 6 Ir at 2.97 Å. Al has 8 Ir at 2.57 Å and 6 Al at 2.97 Å.", "Formation energy: −1.326 eV per atom, from fcc Ir (space group Fm-3m) and fcc Al (space group Fm-3m).", "Magnetism: no moments. No lower state with moments came from a search in r²SCAN, or from a start with high spins in r²SCAN0.", "r²SCAN had relaxed the crystal to 13.40 Å³ per atom.", "Band gap (r²SCAN0): none, so it is a metal."]}, "run_times": {"this_calculation": ["The learned potential PET-MAD, first guess at the structure, which DFT may not use (2 atoms): 12 s on 4 vCPUs (AMD EPYC).", "r²SCAN single point, 6 runs (2 atoms): from 4 s (1,458 k-points) to 12 s (2,048 k-points, spin-polarised, light settings) on 4 vCPUs, summing to 51 s.", "r²SCAN relaxation, 2 runs (2 atoms, 5 steps): 6 s (3,456 k-points) and 24 s (8,788 k-points) on 4 vCPUs (Intel Xeon).", "r²SCAN0 single point, 3 runs (2 atoms, 1,458 k-points): from 71 s (spin-polarised) to 1.9 min on 16 vCPUs, summing to 4.9 min.", "r²SCAN0 relaxation (2 atoms, 1,458 k-points, 5 steps): 74 s on 16 vCPUs (AMD EPYC).", "Together these used 1.7 vCPU-hours."]}}